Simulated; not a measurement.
{"formula": "YSi", "space_group": "Cmcm", "property": "core-level binding energy in X-ray photoemission", "of": {"line": "Si 2p3/2"}, "method": {"name": "HSE06 without the valence electrons' spin–orbit coupling, with a core electron lifted to the Fermi level on one atom in a supercell of 48 atoms, and the valence electrons relaxed (ΔSCF)", "program": "dft", "known_error": "In our tests without moments, this calculation in HSE06 missed 25 measured lines of B to Ti by 0.45 eV on average, mostly on the low side."}, "notes": ["The energies are the calculation's own, with no measured line to set their scale. In the supercell, the DFT code's search for a lower state of the electrons was off. Satellites, vibrations and surfaces are left out."], "values": {"binding_energy_from_the_fermi_level_eV": 98.87, "counted_from": "the Fermi level"}, "structure": {"cell": {"a": 4.287, "b": 10.561, "c": 3.84}, "sites": [["Y", "4c", 0, 0.1404, 0.25], ["Si", "4c", 0, 0.4244, 0.25]], "relaxed_in": "r²SCAN", "starting_structure": "a calculated one from the Materials Project"}, "ground_state": {"method": "r²SCAN", "program": "dft", "energy_above_hull_meV_per_atom": 0, "magnetic_order": "none"}, "notes_on_the_results": {"notes": ["The same calculation in plain r²SCAN gives 100.45 eV. Part of that difference is the core's own, and alike in all of the element's crystals."]}, "run_times": {"this_property": ["HSE06 single point (4 atoms, 324 k-points): 43 s on 16 vCPUs (AMD EPYC).", "HSE06 ΔSCF core-level binding energy from a ground state and a spin-polarised core-hole run (48 atoms, 3×3×3 k-mesh): 35 min on 32 vCPUs (Intel Xeon).", "r²SCAN single point (4 atoms, 324 k-points): 6 s on 4 vCPUs (AMD EPYC).", "r²SCAN ΔSCF core-level binding energy from a ground state and a spin-polarised core-hole run (48 atoms, 3×3×3 k-mesh): 2.5 min on 16 vCPUs (AMD EPYC).", "Together these used 20 vCPU-hours."]}}